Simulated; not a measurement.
{"formula": "Y8Sn3SbTe4", "space_group": "R-3m", "property": "electric field gradients and quadrupole couplings", "method": {"name": "r²SCAN+rVV10", "program": "dft", "known_error": "In our tests on 74 crystals, 83 quadrupole couplings of various elements lay typically 10% from the measured ones, and within 25% four times in five, though small ones can be far off."}, "notes": ["The gradients are for atoms at rest. Vzz is the tensor's principal value of largest size. A coupling is the size of eQVzz/h, for the isotope's tabulated quadrupole moment Q (Stone, IAEA, INDC(NDS)-0833, 2021). A site's number counts its element's sites in the structure's order.", "Spin–orbit coupling is left out, which can move the gradients at and beside Sn, Sb and Te. In our tests it moved some heavy elements' by next to nothing, and Bi's in Bi₂Se₃ by over half."], "caution": "Some of these results are doubtful; see the notes after them.", "values": {"sites": {"Y1": {"Vzz_1e21_V_per_m2": 0.52, "asymmetry": 0.0}, "Y2": {"Vzz_1e21_V_per_m2": 1.4, "asymmetry": 0.47}, "Sn": {"Vzz_1e21_V_per_m2": 1.15, "asymmetry": 0.28}, "Sb": {"Vzz_1e21_V_per_m2": 2.16, "asymmetry": 0.0, "Vzz_axis": "along c", "isotope": "121Sb", "quadrupole_coupling_size_MHz": 28.3, "highest_NQR_line_MHz": 8.49}, "Te1": {"Vzz_1e21_V_per_m2": -2.57, "asymmetry": 0.0}, "Te2": {"Vzz_1e21_V_per_m2": -3.11, "asymmetry": 0.07}}}, "structure": {"cell": {"a": 8.756, "c": 21.499}, "sites": [["Y", "6c", 0, 0, 0.2452], ["Y", "18h", 0.1651, 0.8349, 0.0883], ["Sn", "9d", 0.5, 0, 0.5], ["Sb", "3b", 0, 0, 0.5], ["Te", "3a", 0, 0, 0], ["Te", "9e", 0.5, 0, 0]], "relaxed_in": "r²SCAN+rVV10", "starting_structure": "a calculated one from the Alexandria database"}, "ground_state": {"method": "r²SCAN+rVV10", "program": "dft", "energy_above_hull_meV_per_atom": 0, "magnetic_order": "none"}, "notes_on_the_results": {"notes": ["By Löwdin's projections, Sb's p orbital along the axis of Vzz holds 1.35 electrons, and the two across it 1.33 each on average. These counts move charge from anions to cations, so they compare only between sites with like neighbours, and to about 0.03 electron. In our tests an imbalance of under 0.2 electron followed the gradient poorly.", "At Y1, Y2, Sn, Te1 and Te2, a coarser mesh of k-points may change the gradient by up to a quarter, or by 0.04 × 10²¹ V/m² where it is small."]}, "run_times": {"this_property": ["r²SCAN+rVV10 single point with electric field gradients, 2 runs (16 atoms): 14 s (6×6×6 k-mesh) and 22 s (432 k-points) on 16 vCPUs (AMD EPYC).", "r²SCAN+rVV10 single point (16 atoms, 8×8×8 k-mesh): 38 s on 16 vCPUs (AMD EPYC).", "Together these used 20 vCPU-minutes."]}}